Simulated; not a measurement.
{"title": "NH₃(g) + CH₃* → NH₂* + CH₄(g), at a surface Ga atom on GaN(10-10), strained by +3.0% in its plane", "sort": "exchange with a surface group", "process": "epitaxy on GaN from the vapour, or its doping, pretreatment or contamination", "equation": "NH₃(g) + CH₃* → NH₂* + CH₄(g)", "surface": "GaN(10-10), strained by +3.0% in its plane: the unreconstructed m-plane. It is clean but for the reacting site. The site is two bonded surface atoms (Ga and N), of which the first bears CH₃ and the second H. The step takes place at the first of those two atoms. In the equation, * marks a group on the surface.", "molecules": ["ammonia"], "series": [{"series": "exchange with a surface group, as the strain changes (reaction: NH₃(g) + CH₃* → NH₂* + CH₄(g); crystal: GaN; face: (10-10); cover of the other sites: none; other atom's group: H; at a surface Ga atom)", "what_changes": "the strain", "here": "strained by +3.0% in its plane"}], "method": {"slab": "The slab has 6 atomic layers, and was built, before its strain, at the bulk's r²SCAN+rVV10 lattice constants. Its lowest two layers are held, as is the underside's ending of H. The top's reconstruction and cover were chosen, and weren't tested against others. For this record DFT relaxed all but the 48 held atoms of the slab's 117 (Ga₄₈CH₂₀N₄₈), in a periodic cell of 13.09 by 10.66 Å at 90° (1.40 nm²) that is 25 Å high.", "dft": "Plane-wave PAW DFT in our DFT code, with a cutoff of 510 eV (around which the plane waves fade out), a 2×2 mesh of k-points shifted from Γ by 0.5 and 0.5 of a step, Gaussian smearing of 0.02 eV and a dipole correction. Each gas is one molecule in a box, at the same cutoff. Structures were converged on r²SCAN+rVV10's own forces, to 0.03 eV/Å unless a doubt says otherwise, by our optimiser, in which a learned potential only chooses the next point. Each energy is then a single point with a search for lower electronic states, magnetic ones included. The values in HSE06-D3(BJ), rev-vdW-DF2, RPBE and ωB97M-V are such single points on r²SCAN+rVV10's structures, and not those methods' own minima or saddles. RPBE has no dispersion term, so can put a state that dispersion binds, as it does a large adsorbed molecule, far too high.", "search": "Paths were searched with the potential PET-MAD (PET-MAD-S 1.6, learned from r²SCAN without spin), with D3(BJ) added. From 1 choice of reacting atoms it relaxed 112 poses with the bonds half made, tried to climb from 16 of them to saddles, and drove the bonds from 10 other starts, and found 16 paths, repeats included. One of the lowest paths was then tried in DFT. Each saddle has a negative curvature in DFT, and was followed down on both sides. A lower path, or another reaction altogether, may exist. Any barrier between the gas and the path's start wasn't searched for in DFT.", "zero_point_terms": "They are harmonic, from the vibrations of 13 atoms at and around the reacting bonds, with all the others held. Each is for r²SCAN+rVV10's own states, and needn't suit a method whose value is between others.", "warnings": "The optimiser's points go through the program's interface for dynamics, which can warn of a trajectory's energy whenever the search jumps to an unrelated structure. A real change of electronic state at a given structure shows against its single point, and is then listed as a doubt."}, "known_errors": ["This sort of step hasn't been checked against measurements. Where 17 of our saddles' energies from the gas were set against experiments, mostly for small molecules on silicon and metals, r²SCAN+rVV10 was off by 0.38 eV on average (70% of their mean size), and too low in 16. On the same structures the error was 0.30 eV (55%) in rev-vdW-DF2, 0.28 eV (51%) in RPBE.", "In 94 random steps of this kind, a second search with two to four times the tries found a path more than 0.1 eV lower, or one with no barrier, in 6, where barriers averaged 1.0 eV. Six slower ones hadn't ended, and neither search can find a mechanism that wasn't among its routes.", "On our structures, mostly of non-metals, VASP's single points repeated 133 of r²SCAN+rVV10's barriers to 0.008 eV on average (1% of their mean size), and 159 reaction energies to 0.012 eV (1%). A finer k-mesh moved such values by under 0.01 eV on average (under 1%), and by 0.17 eV at most.", "Energies are electronic ones, extrapolated to no smearing, with no zero-point, thermal or entropy terms and no spin–orbit coupling. They hold for this slab and coverage, and the slab's size wasn't varied for this case."], "reacting_bonds": {"site_and_mechanism": "the molecule's H atom bonds to the surface group's C atom, and the rest of the molecule stays on the surface", "bonds_to_form": ["H119–C114"], "bonds_to_break": ["N118–H119", "Ga2–C114"], "pairs_that_the_search_drew_together": ["N118–Ga2"]}, "outcome": "One saddle was found on the path. The path's largest rise is from the path's start to the products apart.", "values": [{"quantity": "barrier", "definition": "The energy of the saddle less that of the path's start.", "eV": {"r²SCAN+rVV10": 1.6, "HSE06-D3(BJ)": 1.67, "rev-vdW-DF2": 1.55, "RPBE": 1.57, "ωB97M-V": 1.77}, "agreement": "The slab's 4 methods with dispersion span 0.22 eV, or 14% of r²SCAN+rVV10's value.", "zero_point_term_to_add_eV": {"r²SCAN+rVV10": -0.16}}, {"quantity": "saddle's energy from the gas", "definition": "The energy of the saddle less that of the reactants apart. It's negative where the saddle lies below the gas's level.", "eV": {"r²SCAN+rVV10": 0.0, "HSE06-D3(BJ)": 0.09, "rev-vdW-DF2": 0.12, "RPBE": 0.64, "ωB97M-V": 0.2}, "agreement": "The slab's 4 methods with dispersion span 0.20 eV.", "zero_point_term_to_add_eV": {"r²SCAN+rVV10": -0.03}}, {"quantity": "reverse barrier", "definition": "The energy of the saddle less that of the path's end.", "eV": {"r²SCAN+rVV10": 0.27, "HSE06-D3(BJ)": 0.29, "rev-vdW-DF2": 0.27, "RPBE": 0.38, "ωB97M-V": 0.43}, "agreement": "The slab's 4 methods with dispersion span 0.16 eV, or 59% of r²SCAN+rVV10's value.", "zero_point_term_to_add_eV": {"r²SCAN+rVV10": -0.07}}, {"quantity": "largest rise", "definition": "Each method's own largest rise from one state to a later one, between the reactants and the products, among the states that it calculated. In r²SCAN+rVV10 it's from the path's start to the products apart.", "eV": {"r²SCAN+rVV10": 1.68, "HSE06-D3(BJ)": 1.74, "rev-vdW-DF2": 1.55, "RPBE": 1.57, "ωB97M-V": 1.77}, "agreement": "The slab's 4 methods with dispersion span 0.22 eV, or 13% of r²SCAN+rVV10's value.", "zero_point_term_to_add_eV": {"r²SCAN+rVV10": -0.13}}, {"quantity": "adsorption energy", "definition": "The energy of the path's start less that of the reactants apart. It's negative where the gas binds, before it reacts. Only places near the reacting sites were searched.", "eV": {"r²SCAN+rVV10": -1.6, "HSE06-D3(BJ)": -1.58, "rev-vdW-DF2": -1.43, "RPBE": -0.93, "ωB97M-V": -1.57}, "agreement": "The slab's 4 methods with dispersion agree on the sign, and span 0.17 eV, or 11% of r²SCAN+rVV10's value. RPBE, without dispersion, has the same sign as r²SCAN+rVV10.", "zero_point_term_to_add_eV": {"r²SCAN+rVV10": 0.13}}, {"quantity": "reaction energy", "definition": "The energy of the products apart less that of the reactants apart. It's negative where the step releases energy. The surface after was relaxed from this path's end, and may not be in its lowest form.", "eV": {"r²SCAN+rVV10": 0.08, "HSE06-D3(BJ)": 0.17, "rev-vdW-DF2": 0.08, "RPBE": 0.09, "ωB97M-V": 0.14}, "agreement": "The slab's 4 methods with dispersion agree on the sign, and span 0.09 eV. RPBE, without dispersion, has the same sign as r²SCAN+rVV10.", "zero_point_term_to_add_eV": {"r²SCAN+rVV10": 0.0}}, {"quantity": "reaction energy to the lowest product found", "definition": "The same equation's energy, to the lowest product of a separate search over sites and conformers, which a learned potential proposed and DFT relaxed. No path to that product was calculated. This case's series take this value. In it Ga1 is bonded to N5, N22 and N21; Ga2 is bonded to N118, N22, N6 and N23; N118 is bonded to H121, H120 and Ga2.", "eV": {"r²SCAN+rVV10": -0.42, "HSE06-D3(BJ)": -0.36, "rev-vdW-DF2": -0.38, "RPBE": -0.37, "ωB97M-V": -0.39}, "agreement": "The slab's 4 methods with dispersion agree on the sign, and span 0.06 eV, or 14% of r²SCAN+rVV10's value. RPBE, without dispersion, has the same sign as r²SCAN+rVV10."}, {"quantity": "reaction energy before anything leaves", "definition": "The energy of the path's end less that of the reactants apart.", "eV": {"r²SCAN+rVV10": -0.27, "HSE06-D3(BJ)": -0.2, "rev-vdW-DF2": -0.15, "RPBE": 0.26, "ωB97M-V": -0.23}, "agreement": "The slab's 4 methods with dispersion agree on the sign, and span 0.12 eV, or 44% of r²SCAN+rVV10's value. RPBE, without dispersion, has the opposite sign to r²SCAN+rVV10.", "zero_point_term_to_add_eV": {"r²SCAN+rVV10": 0.04}}, {"quantity": "desorption energy of what leaves", "definition": "The energy of the products apart less that of the path's end. It includes the surface's relaxation afterwards, and no barrier to it was searched for.", "eV": {"r²SCAN+rVV10": 0.35, "HSE06-D3(BJ)": 0.37, "rev-vdW-DF2": 0.23, "RPBE": -0.16, "ωB97M-V": 0.37}, "agreement": "The slab's 4 methods with dispersion agree on the sign, and span 0.14 eV, or 40% of r²SCAN+rVV10's value. RPBE, without dispersion, has the opposite sign to r²SCAN+rVV10.", "zero_point_term_to_add_eV": {"r²SCAN+rVV10": -0.04}}], "rate_constants": {"about": "log₁₀ of rates in s⁻¹ over one saddle at one site, by harmonic transition-state theory. Each takes its method's energies, and r²SCAN+rVV10's quantum vibrations of the atoms that the zero-point terms cover, with those under 50 cm⁻¹ raised to that. The spread is that of the methods with dispersion. It isn't the whole error, since tunnelling, other paths, anharmonic motion and the other atoms' entropy are left out. None is given where a barrier is too low for the theory, or from a molecule that the method binds by under 3kT. They haven't been checked against measurements, and aren't rates of growth or etching.", "tables": [{"of": "From the gas over the saddle. It's for a free site and an ideal gas at 1 Torr, and holds while adsorbed molecules mostly desorb again. None is given where they would mostly fill the site.", "rates": [{"celsius": 700, "log10_per_second": {"r²SCAN+rVV10": 2.3, "HSE06-D3(BJ)": 1.8, "rev-vdW-DF2": 1.7, "RPBE": -1.0, "ωB97M-V": 1.2}, "spread_in_decades": 1.1}, {"celsius": 900, "log10_per_second": {"r²SCAN+rVV10": 2.3, "HSE06-D3(BJ)": 1.9, "rev-vdW-DF2": 1.8, "RPBE": -0.4, "ωB97M-V": 1.5}, "spread_in_decades": 0.8}, {"celsius": 1100, "log10_per_second": {"r²SCAN+rVV10": 2.4, "HSE06-D3(BJ)": 2.1, "rev-vdW-DF2": 2.0, "RPBE": 0.1, "ωB97M-V": 1.7}, "spread_in_decades": 0.7}]}, {"of": "From the path's start over the saddle. The molecule can desorb instead, so this doesn't rank gases by how readily they react.", "rates": [{"celsius": 700, "log10_per_second": {"r²SCAN+rVV10": 5.8, "HSE06-D3(BJ)": 5.5, "rev-vdW-DF2": 6.1, "RPBE": 6.0, "ωB97M-V": 4.9}, "spread_in_decades": 1.2}, {"celsius": 900, "log10_per_second": {"r²SCAN+rVV10": 7.2, "HSE06-D3(BJ)": 6.9, "rev-vdW-DF2": 7.4, "RPBE": 7.3, "ωB97M-V": 6.4}, "spread_in_decades": 1.0}, {"celsius": 1100, "log10_per_second": {"r²SCAN+rVV10": 8.1, "HSE06-D3(BJ)": 7.9, "rev-vdW-DF2": 8.3, "RPBE": 8.2, "ωB97M-V": 7.5}, "spread_in_decades": 0.8}]}, {"of": "Backwards from the path's end over the saddle. The molecule can desorb instead, so this doesn't rank gases by how readily they react.", "rates": [{"celsius": 700, "log10_per_second": {"r²SCAN+rVV10": 10.8, "HSE06-D3(BJ)": 10.7, "rev-vdW-DF2": null, "RPBE": null, "ωB97M-V": 10.0}}, {"celsius": 900, "log10_per_second": {"r²SCAN+rVV10": 11.0, "HSE06-D3(BJ)": 10.9, "rev-vdW-DF2": null, "RPBE": null, "ωB97M-V": 10.3}}]}]}, "states": {"about": "All of these are r²SCAN+rVV10's, unless a key names another method. An atom's number is its place in the cell, and a bonded neighbour is any atom within about 1.3 times the sum of the covalent radii, which at a saddle can be a mere contact. Energies count from the surface before the step, with any arriving gas far away. An imaginary wavenumber is from DFT's curvature along a direction that the optimiser's model gave, so its size is a lower limit. Stiff vibrations are the harmonic ones above 1300 cm⁻¹, of the atoms around the reacting bonds alone. A slab's gap and edges are those of the whole thin slab at its k-points, surface states and underside included, so they aren't the material's own. Those points omit Γ, so they can overstate even the slab's gap, and serve only to compare states. Where a molecule has no bound empty level, its LUMO is a state of its box. The dipole is the whole cell's, and is positive where its positive end is on top.", "in_order": [{"state": "the surface before the step", "is": "a minimum", "lengths_Å": {"Ga2–C114": 1.96}, "stiff_vibrations_per_cm": [1453, 1459, 3014, 3089, 3117, 3427], "bonded_neighbours_Å": {"Ga2": "C114 1.96, N22 2.00, N23 2.00, N6 2.02", "C114": "H115 1.09, H117 1.09, H116 1.09, Ga2 1.96"}, "bader_charges_e": {"Ga2": 1.55, "C114": -0.42}, "gap_eV": {"r²SCAN+rVV10": 2.39, "HSE06-D3(BJ)": 3.2}, "band_edges_from_the_vacuum_eV": {"r²SCAN+rVV10": {"highest_filled": -5.61, "lowest_empty": -3.22}, "HSE06-D3(BJ)": {"highest_filled": -6.02, "lowest_empty": -2.82}}, "dipole_e_Å": 0.26}, {"state": "the arriving gas", "is": "a molecule of NH₃", "lengths_Å": {"N118–H119": 1.01}, "stiff_vibrations_per_cm": [1670, 1671, 3473, 3592, 3595], "bonded_neighbours_Å": {"N118": "H119 1.01, H120 1.01, H121 1.01", "H119": "N118 1.01"}, "bader_charges_e": {"N118": -1.05, "H119": 0.35}, "homo_lumo_gap_eV": {"r²SCAN+rVV10": 6.23, "HSE06-D3(BJ)": 6.76}}, {"state": "the path's start", "is": "a minimum", "energy_eV": -1.6, "lengths_Å": {"H119–C114": 2.5, "N118–H119": 1.02, "Ga2–C114": 1.97, "N118–Ga2": 3.74}, "bonded_neighbours_Å": {"Ga2": "C114 1.97, N23 1.98, N22 2.00, N6 2.02", "C114": "H115 1.09, H117 1.09, H116 1.10, Ga2 1.97", "N118": "H120 1.01, H119 1.02, H121 1.04, Ga3 2.05", "H119": "N118 1.02"}, "bader_charges_e": {"Ga2": 1.56, "C114": -0.41, "N118": -1.18, "H119": 0.42, "sum over the atoms from the gas": 0.1}, "gap_eV": {"r²SCAN+rVV10": 2.37, "HSE06-D3(BJ)": 3.2}, "dipole_e_Å": 0.71, "other_bonds_since_the_reactants": "Ga3–N118 formed"}, {"state": "the saddle", "is": "a saddle", "energy_eV": 0.0, "lengths_Å": {"H119–C114": 1.26, "N118–H119": 1.57, "Ga2–C114": 2.25, "N118–Ga2": 3.34}, "angles_deg": {"N118–H119–C114": 160, "Ga2–C114–H119": 71}, "imaginary_wavenumber_per_cm": 809, "bonded_neighbours_Å": {"Ga2": "N23 1.91, N22 1.95, N6 1.96, C114 2.25", "C114": "H115 1.09, H116 1.09, H117 1.10, H119 1.26, Ga2 2.25", "N118": "H120 1.01, H121 1.02, Ga3 1.91", "H119": "C114 1.26"}, "bader_charges_e": {"Ga2": 1.64, "C114": -0.41, "N118": -1.26, "H119": 0.34}, "gap_eV": {"r²SCAN+rVV10": 2.17, "HSE06-D3(BJ)": 3.01}, "dipole_e_Å": 0.62, "other_bonds_since_the_reactants": "Ga3–N118 formed"}, {"state": "the path's end", "is": "a minimum", "energy_eV": -0.27, "lengths_Å": {"H119–C114": 1.11, "N118–H119": 2.39, "Ga2–C114": 2.66, "N118–Ga2": 3.69}, "bonded_neighbours_Å": {"Ga2": "N23 1.88, N22 1.91, N6 1.94", "C114": "H115 1.09, H116 1.09, H117 1.09, H119 1.11", "N118": "H120 1.01, H121 1.02, Ga3 1.87", "H119": "C114 1.11"}, "bader_charges_e": {"Ga2": 1.63, "C114": -0.12, "N118": -1.29, "H119": 0.05}, "gap_eV": {"r²SCAN+rVV10": 2.04, "HSE06-D3(BJ)": 2.89}, "dipole_e_Å": 0.44, "other_bonds_since_the_reactants": "Ga3–N118 formed"}, {"state": "the surface after the step", "is": "a minimum", "lengths_Å": {"N118–Ga2": 3.36}, "stiff_vibrations_per_cm": [1558, 3439, 3480, 3578], "bonded_neighbours_Å": {"Ga2": "N23 1.86, N22 1.91, N6 1.93", "N118": "H120 1.01, H121 1.02, Ga3 1.87"}, "bader_charges_e": {"Ga2": 1.59, "N118": -1.29}, "gap_eV": {"r²SCAN+rVV10": 1.99, "HSE06-D3(BJ)": 2.83}, "band_edges_from_the_vacuum_eV": {"r²SCAN+rVV10": {"highest_filled": -5.23, "lowest_empty": -3.24}, "HSE06-D3(BJ)": {"highest_filled": -5.68, "lowest_empty": -2.85}}, "dipole_e_Å": 0.29, "other_bonds_since_the_reactants": "Ga3–N118 formed"}, {"state": "the leaving gas", "is": "a molecule of CH₄", "lengths_Å": {"H119–C114": 1.09}, "bonded_neighbours_Å": {"C114": "H116 1.09, H117 1.09, H115 1.09, H119 1.09", "H119": "C114 1.09"}, "bader_charges_e": {"C114": 0.02, "H119": 0.0}, "homo_lumo_gap_eV": {"r²SCAN+rVV10": 9.74, "HSE06-D3(BJ)": 10.18}}]}, "structures": {"about": "Positions in Å of the reacting groups and the atoms that hold them, with the vacuum along +z. The slab is periodic in its plane, so two bonded atoms may be printed a cell apart. The minima and saddles are r²SCAN+rVV10's.", "the path's start": "Ga2 4.91 2.62 13.87; Ga3 8.17 2.74 13.70; N6 4.91 4.63 13.72; N22 3.28 1.97 12.92; N23 6.53 1.98 12.92; C114 4.85 2.18 15.80; H115 5.12 1.14 15.97; H116 5.49 2.84 16.40; H117 3.83 2.31 16.17; N118 8.17 1.70 15.47; H119 7.32 1.84 16.00; H120 8.96 1.90 16.07; H121 8.21 0.71 15.16", "the saddle": "Ga2 4.95 2.64 13.69; Ga3 8.16 2.74 13.81; N6 4.92 4.61 13.73; N22 3.28 1.97 12.94; N23 6.54 1.97 12.87; C114 4.92 2.15 15.89; H115 4.87 1.12 16.26; H116 5.05 2.85 16.72; H117 3.90 2.35 15.53; N118 7.68 2.01 15.51; H119 6.12 2.15 15.49; H120 8.09 2.47 16.32; H121 7.90 1.02 15.57", "the path's end": "Ga2 4.93 2.68 13.54; Ga3 8.18 2.74 13.90; N6 4.91 4.60 13.73; N22 3.27 1.96 12.93; N23 6.55 1.97 12.91; C114 4.51 2.00 16.09; H115 4.17 1.03 15.73; H116 4.63 1.96 17.17; H117 3.79 2.79 15.87; N118 7.92 2.05 15.61; H119 5.54 2.21 15.72; H120 8.44 2.53 16.33; H121 8.13 1.06 15.68"}, "run_times": ["relaxations with the learned potential PET-MAD and D3(BJ) (117 atoms): 34 s on 8 vCPUs (AMD EPYC).", "search for the step's paths with the learned potential PET-MAD and D3(BJ), 2 runs (121 atoms): 770 to 2,303 s each on 16 vCPUs (AMD EPYC).", "r²SCAN+rVV10 relaxation in our DFT code, with the learned potential PET-MAD choosing the steps, 9 runs (116 to 121 atoms): 90 to 216 s each on 16 vCPUs (AMD EPYC, Intel Xeon, Intel Xeon 6975P-C).", "r²SCAN+rVV10 single point in our DFT code, with a search for lower electronic states, 12 runs (116 to 121 atoms): 98 to 559 s each on 16 vCPUs (AMD EPYC, Intel Xeon).", "r²SCAN+rVV10 relaxation of a molecule in our DFT code, with the learned potential PET-MAD choosing the steps, 2 runs (4 to 5 atoms): 12 to 13 s each on 8 vCPUs (AMD EPYC).", "r²SCAN+rVV10 single point of a molecule in our DFT code, with a search for lower electronic states, 2 runs (4 to 5 atoms): 13 to 58 s each on 8 vCPUs (AMD EPYC, Intel Xeon).", "r²SCAN+rVV10 search for saddles and their ends in our DFT code, with the learned potential PET-MAD choosing the steps (121 atoms): 706 s on 16 vCPUs (AMD EPYC).", "search for the lowest product with the learned potential PET-MAD and D3(BJ), 2 runs (121 atoms): 193 to 263 s each on 16 vCPUs (AMD EPYC, Intel Xeon).", "rev-vdW-DF2 single point in our DFT code, with a search for lower electronic states, 3 runs (116 to 117 atoms): 110 to 142 s each on 16 vCPUs (AMD EPYC, Intel Xeon).", "RPBE single point in our DFT code, with a search for lower electronic states, 3 runs (116 to 117 atoms): 70 to 145 s each on 16 vCPUs (AMD EPYC, Intel Xeon).", "HSE06-D3(BJ) single point in our DFT code, with a search for lower electronic states, 2 runs (116 atoms): 26 to 30 s each on one H100.", "ωB97M-V single point in our DFT code, with a search for lower electronic states, 2 runs (116 atoms): 64 s each on one H100.", "rev-vdW-DF2 single point of a molecule in our DFT code, with a search for lower electronic states, 2 runs (4 to 5 atoms): 10 to 11 s each on 8 vCPUs (AMD EPYC).", "RPBE single point of a molecule in our DFT code, with a search for lower electronic states, 2 runs (4 to 5 atoms): 6 s each on 8 vCPUs (AMD EPYC).", "HSE06-D3(BJ) single point of a molecule in our DFT code, with a search for lower electronic states, 2 runs (4 to 5 atoms): 11 to 12 s each on 8 vCPUs (AMD EPYC).", "ωB97M-V single point of a molecule in our DFT code, with a search for lower electronic states, 2 runs (4 to 5 atoms): 30 to 32 s each on 8 vCPUs (AMD EPYC).", "HSE06-D3(BJ) single point in our DFT code, with a search for lower electronic states (117 atoms): 1,269 s on 16 vCPUs (Intel Xeon).", "ωB97M-V single point in our DFT code, with a search for lower electronic states (117 atoms): 2,722 s on 16 vCPUs (AMD EPYC).", "rev-vdW-DF2 single points on 4 structures in our DFT code, with a search for lower electronic states (121 atoms): 357 s on 16 vCPUs (AMD EPYC).", "RPBE single points on 4 structures in our DFT code, with a search for lower electronic states (121 atoms): 423 s on 16 vCPUs (AMD EPYC).", "HSE06-D3(BJ) single points on 4 structures in our DFT code, with a search for lower electronic states (121 atoms): 3,314 s on 16 vCPUs (AMD EPYC).", "ωB97M-V single points on 4 structures in our DFT code, with a search for lower electronic states (121 atoms): 22,607 s on 16 vCPUs (Intel Xeon).", "r²SCAN+rVV10 force constants by finite differences in our DFT code, 5 runs (116 to 121 atoms): 875 to 2,400 s each on 16 vCPUs (AMD EPYC, Intel Xeon).", "r²SCAN+rVV10 force constants by finite differences in our DFT code, 2 runs (4 to 5 atoms): 40 to 54 s each on 8 vCPUs (AMD EPYC)."]}